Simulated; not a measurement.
{"formula": "KCu6P2", "space_group": "P4/mmm", "property": "plasma frequency and Fermi velocity", "method": {"name": "r²SCAN", "program": "The DFT code and BoltzTraP2 26.3.1", "known_error": "In our tests on 28 metals, its plasma frequencies missed the measured ones by 13% in the median and were mostly too high, most of all in the magnets Fe and FeSn, at 1.7 and 2.6 times the measured."}, "notes": ["BoltzTraP2 interpolated the bands from 147 irreducible k-points. The sums over the Fermi surface are at 300 K, without spin–orbit coupling. The plasma frequency is Drude's, unscreened. All electrons are taken to have one mean free path λ, which isn't calculated. Correlations that make electrons heavier are left out."], "values": {"plasma_frequency_eV": 4.61, "rms_fermi_velocity_1e5_m_per_s": 6.22, "resistivity_times_mean_free_path_1e-16_ohm_m2": 15.7, "lowest_plasma_frequency_eV": 1.27, "highest_plasma_frequency_eV": 5.58, "resistivity_times_mean_free_path_along_best_axis_1e-16_ohm_m2": 10.8, "resistivity_times_mean_free_path_along_worst_axis_1e-16_ohm_m2": 209}, "structure": {"cell": {"a": 4.072, "c": 8.848}, "sites": [["K", "1a", 0, 0, 0], ["Cu", "1b", 0, 0, 0.5], ["Cu", "1d", 0.5, 0.5, 0.5], ["Cu", "4i", 0, 0.5, 0.3342], ["P", "2h", 0.5, 0.5, 0.2242]], "relaxed_in": "r²SCAN", "starting_structure": "a calculated one from the Alexandria database"}, "ground_state": {"method": "r²SCAN", "program": "dft", "energy_above_hull_meV_per_atom": 21, "magnetic_order": "none"}, "notes_on_the_results": {"notes": ["The plasma frequency is 5.58 eV in the ab plane and 1.27 along c, with a root mean square of 4.61. On their own k-mesh, these sums have 0.34 states per eV and atom at the Fermi level.", "The resistivity times λ is 10.8 × 10⁻¹⁶ Ω m² in the ab plane and 209 along c, with a harmonic mean of 15.7."]}, "run_times": {"this_property": ["r²SCAN single point with band energies, 3 runs (9 atoms, 294 k-points): from 11 s (bands at 60 k-points) to 29 s (bands at 320 k-points) on 4 vCPUs (Intel Xeon 6975P-C), summing to 59 s.", "BoltzTraP2, band interpolation and Boltzmann transport, 2 runs (9 atoms, 6 bands): 5 s (60 irreducible k-points) and 7 s (147 irreducible k-points) on 4 vCPUs (AMD EPYC).", "Together these used 4.7 vCPU-minutes."]}}